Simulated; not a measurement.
{"formula": "LiPbF3", "space_group": "R3c", "property": "electric field gradients and quadrupole couplings", "method": {"name": "r²SCAN", "program": "dft", "known_error": "In our tests on 74 crystals, 83 quadrupole couplings of various elements lay typically 10% from the measured ones, and within 25% four times in five, though small ones can be far off."}, "notes": ["The gradients are for atoms at rest. Vzz is the tensor's principal value of largest size. A coupling is the size of eQVzz/h, for the isotope's tabulated quadrupole moment Q (Stone, IAEA, INDC(NDS)-0833, 2021).", "Spin–orbit coupling is left out, which can move the gradients at and beside Pb. In our tests it moved some heavy elements' by next to nothing, and Bi's in Bi₂Se₃ by over half.", "We haven't compared a gradient at Pb with measurement, so the known error doesn't cover it.", "The remaining notes are on the crystal's structure and ground state.", "Without spin–orbit coupling, the gap in r²SCAN of a halide of Tl or Pb is typically about 10% too narrow.", "With spin–orbit coupling a gap in r²SCAN is usually too narrow, so it needn't be nearer the real one than the gap without."], "caution": "Some of these results are doubtful; see the notes after them.", "values": {"sites": {"Li": {"Vzz_1e21_V_per_m2": 0.025, "asymmetry": 0.0, "Vzz_axis": "along c", "isotope": "7Li", "quadrupole_coupling_size_MHz": 0.024, "highest_NQR_line_MHz": 0.012}, "Pb": {"Vzz_1e21_V_per_m2": -10.5, "asymmetry": 0.0}, "F": {"Vzz_1e21_V_per_m2": 2.52, "asymmetry": 0.97}}}, "structure": {"cell": {"a": 5.564, "c": 13.733}, "sites": [["Li", "6a", 0, 0, 0], ["Pb", "6a", 0, 0, 0.2305], ["F", "18b", 0.0104, 0.4652, 0.2617]], "relaxed_in": "r²SCAN", "starting_structure": "a calculated one, made by putting other elements into a structure from the Materials Project or the Crystallography Open Database and relaxing it with the learned potential PET-OMat"}, "ground_state": {"method": "r²SCAN", "program": "dft", "energy_above_hull_meV_per_atom": 10, "magnetic_order": "none"}, "notes_on_the_results": {"notes": ["Where the asymmetry is near 1, Vzz's sign and axis say little."]}, "run_times": {"this_property": ["r²SCAN single point with electric field gradients (10 atoms, 7×7×7 k-mesh): 13 s on 4 vCPUs (Intel Xeon)."]}}